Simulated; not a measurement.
{"formula": "C26H30N4S4", "space_group": "P-1", "property": "electric field gradients and quadrupole couplings", "method": {"name": "r²SCAN+rVV10", "program": "dft", "known_error": "In our tests on 74 crystals, 83 quadrupole couplings of various elements lay typically 10% from the measured ones, and within 25% four times in five, though small ones can be far off."}, "notes": ["The gradients are for atoms at rest. Vzz is the tensor's principal value of largest size. A coupling is the size of eQVzz/h, for the isotope's tabulated quadrupole moment Q (Stone, IAEA, INDC(NDS)-0833, 2021). A site's number counts its element's sites in the structure's order.", "Our tests had no ²H, and no ¹⁴N in a molecule. Where water or a CH₃, NH₃ or NH₄ group turns, a measured coupling is an average, and can be far smaller.", "The remaining notes are on the crystal's structure and ground state.", "In a crystal of molecules, the gap in r²SCAN+rVV10 was typically 35 to 45% narrower than by G₀W₀ in our tests."], "structure": {"cell": {"a": 8.527, "b": 8.644, "c": 9.836, "alpha": 105.12, "beta": 93.24, "gamma": 118.1}, "sites": [["C", "2i", 0.0435, 0.3982, 0.0651], ["C", "2i", 0.0718, 0.5419, 0.8752], ["C", "2i", 0.1138, 0.4381, 0.9437], ["C", "2i", 0.1307, 0.0241, 0.3829], ["C", "2i", 0.1418, 0.5864, 0.7517], ["C", "2i", 0.1847, 0.7135, 0.5788], ["C", "2i", 0.2429, 0.2794, 0.9802], ["C", "2i", 0.2437, 0.0169, 0.2704], ["C", "2i", 0.2783, 0.622, 0.5433], ["C", "2i", 0.3429, 0.9119, 0.2828], ["C", "2i", 0.3535, 0.1874, 0.9635], ["C", "2i", 0.4433, 0.1901, 0.8342], ["C", "2i", 0.4504, 0.9101, 0.1649], ["H", "2i", 0.0233, 0.8849, 0.3744], ["H", "2i", 0.065, 0.1032, 0.3701], ["H", "2i", 0.1559, 0.9526, 0.1626], ["H", "2i", 0.1677, 0.7978, 0.5217], ["H", "2i", 0.2146, 0.0901, 0.492], ["H", "2i", 0.2447, 0.7692, 0.2757], ["H", "2i", 0.2664, 0.0431, 0.9591], ["H", "2i", 0.3477, 0.6169, 0.4551], ["H", "2i", 0.3446, 0.1583, 0.2766], ["H", "2i", 0.3393, 0.1226, 0.7347], ["H", "2i", 0.3562, 0.8467, 0.0602], ["H", "2i", 0.4346, 0.9771, 0.3889], ["H", "2i", 0.458, 0.2525, 0.0627], ["H", "2i", 0.4551, 0.9464, 0.8283], ["H", "2i", 0.467, 0.6665, 0.1618], ["N", "2i", 0.1087, 0.693, 0.6951], ["N", "2i", 0.225, 0.3693, 0.8992], ["S", "2i", 0.1239, 0.2699, 0.1208], ["S", "2i", 0.2724, 0.5052, 0.6608]], "relaxed_in": "r²SCAN+rVV10", "starting_structure": "a measured one from the Crystallography Open Database"}, "values": {"sites": {"C1": {"Vzz_1e21_V_per_m2": -1.87, "asymmetry": 0.16}, "C2": {"Vzz_1e21_V_per_m2": 1.48, "asymmetry": 0.6}, "C3": {"Vzz_1e21_V_per_m2": -1.6, "asymmetry": 0.59}, "C4": {"Vzz_1e21_V_per_m2": 0.36, "asymmetry": 0.55}, "C5": {"Vzz_1e21_V_per_m2": -1.87, "asymmetry": 0.25}, "C6": {"Vzz_1e21_V_per_m2": -2.01, "asymmetry": 0.69}, "C7": {"Vzz_1e21_V_per_m2": -2.86, "asymmetry": 0.66}, "C8": {"Vzz_1e21_V_per_m2": -0.33, "asymmetry": 0.52}, "C9": {"Vzz_1e21_V_per_m2": -2.09, "asymmetry": 0.01}, "C10": {"Vzz_1e21_V_per_m2": -0.3, "asymmetry": 0.42}, "C11": {"Vzz_1e21_V_per_m2": 0.96, "asymmetry": 0.13}, "C12": {"Vzz_1e21_V_per_m2": 0.71, "asymmetry": 0.66}, "C13": {"Vzz_1e21_V_per_m2": -0.43, "asymmetry": 0.55}, "H1": {"Vzz_1e21_V_per_m2": 2.78, "asymmetry": 0.02, "isotope": "2H", "quadrupole_coupling_size_MHz": 0.192, "highest_NQR_line_MHz": 0.145}, "H2": {"Vzz_1e21_V_per_m2": 2.77, "asymmetry": 0.02, "isotope": "2H", "quadrupole_coupling_size_MHz": 0.191, "highest_NQR_line_MHz": 0.145}, "H3": {"Vzz_1e21_V_per_m2": 2.72, "asymmetry": 0.02, "isotope": "2H", "quadrupole_coupling_size_MHz": 0.188, "highest_NQR_line_MHz": 0.142}, "H4": {"Vzz_1e21_V_per_m2": 2.89, "asymmetry": 0.08, "isotope": "2H", "quadrupole_coupling_size_MHz": 0.2, "highest_NQR_line_MHz": 0.154}, "H5": {"Vzz_1e21_V_per_m2": 2.79, "asymmetry": 0.02, "isotope": "2H", "quadrupole_coupling_size_MHz": 0.193, "highest_NQR_line_MHz": 0.146}, "H6": {"Vzz_1e21_V_per_m2": 2.71, "asymmetry": 0.01, "isotope": "2H", "quadrupole_coupling_size_MHz": 0.188, "highest_NQR_line_MHz": 0.141}, "H7": {"Vzz_1e21_V_per_m2": 2.67, "asymmetry": 0.05, "isotope": "2H", "quadrupole_coupling_size_MHz": 0.185, "highest_NQR_line_MHz": 0.141}, "H8": {"Vzz_1e21_V_per_m2": 2.97, "asymmetry": 0.08, "isotope": "2H", "quadrupole_coupling_size_MHz": 0.205, "highest_NQR_line_MHz": 0.158}, "H9": {"Vzz_1e21_V_per_m2": 2.72, "asymmetry": 0.02, "isotope": "2H", "quadrupole_coupling_size_MHz": 0.188, "highest_NQR_line_MHz": 0.142}, "H10": {"Vzz_1e21_V_per_m2": 2.75, "asymmetry": 0.02, "isotope": "2H", "quadrupole_coupling_size_MHz": 0.19, "highest_NQR_line_MHz": 0.143}, "H11": {"Vzz_1e21_V_per_m2": 2.71, "asymmetry": 0.04, "isotope": "2H", "quadrupole_coupling_size_MHz": 0.187, "highest_NQR_line_MHz": 0.142}, "H12": {"Vzz_1e21_V_per_m2": 2.73, "asymmetry": 0.02, "isotope": "2H", "quadrupole_coupling_size_MHz": 0.189, "highest_NQR_line_MHz": 0.142}, "H13": {"Vzz_1e21_V_per_m2": 2.67, "asymmetry": 0.05, "isotope": "2H", "quadrupole_coupling_size_MHz": 0.184, "highest_NQR_line_MHz": 0.141}, "H14": {"Vzz_1e21_V_per_m2": 2.72, "asymmetry": 0.03, "isotope": "2H", "quadrupole_coupling_size_MHz": 0.188, "highest_NQR_line_MHz": 0.142}, "H15": {"Vzz_1e21_V_per_m2": 2.74, "asymmetry": 0.02, "isotope": "2H", "quadrupole_coupling_size_MHz": 0.189, "highest_NQR_line_MHz": 0.143}, "N1": {"Vzz_1e21_V_per_m2": -8.09, "asymmetry": 0.06, "Vzz_axis": "at 58° to its shortest bond (to C)", "isotope": "14N", "quadrupole_coupling_size_MHz": 4.0, "highest_NQR_line_MHz": 3.06}, "N2": {"Vzz_1e21_V_per_m2": -7.83, "asymmetry": 0.04, "Vzz_axis": "at 54° to its shortest bond (to C)", "isotope": "14N", "quadrupole_coupling_size_MHz": 3.87, "highest_NQR_line_MHz": 2.94}, "S1": {"Vzz_1e21_V_per_m2": 16.8, "asymmetry": 0.65, "isotope": "33S", "quadrupole_coupling_size_MHz": 28.2, "highest_NQR_line_MHz": 15.0}, "S2": {"Vzz_1e21_V_per_m2": 15.4, "asymmetry": 0.4, "isotope": "33S", "quadrupole_coupling_size_MHz": 25.9, "highest_NQR_line_MHz": 13.3}}}, "ground_state": {"method": "r²SCAN+rVV10", "program": "dft", "energy_above_hull_meV_per_atom": 143, "magnetic_order": "none"}, "notes_on_the_results": {"notes": ["By Löwdin's projections, N1's p orbital along the axis of Vzz holds 1.57 electrons, and the two across it 1.16 each on average; N2's p orbital along the axis of Vzz holds 1.57 electrons, and the two across it 1.17 each on average. These counts move charge from anions to cations, so they compare only between sites with like neighbours, and to about 0.03 electron. In our tests such counts followed large changes of a gradient, but not always those of about 10%."]}, "run_times": {"this_property": ["r²SCAN+rVV10 single point with electric field gradients (64 atoms, 80 k-points): 27 s on 16 vCPUs (AMD EPYC).", "r²SCAN+rVV10 single point (64 atoms, 80 k-points): 37 s on 16 vCPUs (AMD EPYC).", "Together these used 17 vCPU-minutes."]}}